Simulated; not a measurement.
{"formula": "K4Pu2Br9", "space_group": "P-3c1", "property": "Bader charges", "method": {"name": "r²SCAN+U (U = 1 eV on Pu), with Bader's analysis of the density", "program": "our DFT code", "known_error": "In our tests on over 100 crystals, our DFT code's and VASP's mean charges of an element differed by 0.01 e in the median, and by about 0.3 e at most, in perchlorates, where our DFT code's match a calculation with all the electrons."}, "notes": ["A Bader charge is not an oxidation state: in a salt it's usually smaller, and in an alloy it also counts how the atoms share the space.", "Our own script averages the atoms' charges, and gives any maximum of the density on a bond between two like atoms of a non-metal or metalloid to those atoms.", "The values leave out spin–orbit coupling.", "The remaining notes are on the crystal's structure and ground state.", "In our tests, r²SCAN+U put plutonium's dihalides, Pu₂Cl₅ and Pu₂Br₅ 40 to 110 meV per atom below mixtures of the metal and the trihalide. That is doubtful, since a study of the phase diagram of Pu and PuCl₃ found no lower chloride (Los Alamos report LADC-5728).", "r²SCAN+U can choose the wrong magnetic order, or give one to a crystal that really has none."], "caution": "The crystal's structure or ground state is in some doubt; see the notes after the results.", "values": {"mean_charges_e": {"K": 0.86, "Pu": 1.76, "Br": -0.77}, "mean_basin_volumes_Å3": {"K": 22.6, "Pu": 23.9, "Br": 45.6}}, "structure": {"cell": {"a": 8.071, "c": 20.9}, "sites": [["K", "4d", "1/3", "2/3", 0.0195], ["K", "4d", "1/3", "2/3", 0.3143], ["Pu", "4c", 0, 0, 0.1508], ["Br", "6f", 0.2745, 0, 0.25], ["Br", "12g", 0.0356, 0.3368, 0.9134]], "relaxed_in": "r²SCAN+U (U = 1 eV on Pu)", "starting_structure": "a calculated one from the Alexandria database"}, "ground_state": {"method": "r²SCAN+U", "program": "our DFT code", "energy_above_hull_meV_per_atom": 4, "magnetic_order": "ferromagnetic", "kind_of_order_is_decided_in_this_method": false}, "notes_on_the_results": {"notes": ["The basins leave out 7% of the cell, where the density is under 0.001 electrons per bohr³.", "The remaining notes are on the crystal's structure and ground state.", "The ground state's moments on plutonium are the spins alone, without the orbital moments that spin–orbit coupling brings. The real moments on plutonium, and their order, may be quite different, or they may vanish.", "The magnetic order is undecided, since the lowest states are too close to rank with confidence.", "An order of the f orbitals strains the crystal by up to 0.5% and shifts atoms by up to 0.04 Å, which is averaged out in the structure that is given.", "The ground state's band edges weren't searched for again with spin–orbit coupling, so its gap with that may be too wide."]}, "run_times": {"this_property": ["Our DFT code, r²SCAN+U single point with Bader charges (30 atoms, 64 k-points, spin-polarised): 4.5 min on 16 vCPUs (Intel Xeon)."]}}